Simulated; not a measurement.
{"reaction": "Mn(CF3)(CO)5 → Mn(CF3)(CO)4 + CO", "what": "Loss of CO from pentacarbonyl(trifluoromethyl)manganese as a neutral molecule, in the gas", "ligands": {"CF3": "trifluoromethyl", "CO": "carbonyl"}, "about": "Each species is calculated as one uncharged molecule in vacuum, in its lowest form found, whatever its form in a real solid, liquid or vapour. Molecules are chosen to fill series, and some have never been made.", "series": ["Loss of CO from Mn(CO)5Z as a neutral molecule, in the gas"], "method": {"program": "The DFT code, in Gaussian basis sets, with all electrons and scalar relativity (X2C).", "structures": "Shapes, conformers and spins were searched with the learned potential OrbMol-v2. The lowest few of each spin were then relaxed in PBE0-D3(BJ), which also gave the harmonic vibrations. That used x2c-TZVPPall on C and H, and the energies' basis on other atoms.", "energies": "Single points on those structures, each with a search for lower electronic states, in x2c-TZVPPall (quadruple zeta from K on) with added diffuse functions, and with no counterpoise correction. Open shells are unrestricted, and so is a singlet where that lowers it. Each species has the spin that is lowest in ωB97M-V, which is the main method. ωB97M(2) is a double hybrid. Its second-order term can fail badly for a partly filled d shell, above all in the first row.", "CCSD(T)": "On restricted Hartree–Fock orbitals, in x2c-TZVPPall, plus MP2's change on going to x2c-QZVPPall with added diffuse functions. Hf to Hg instead have cc-pwCVTZ-PP and cc-pwCVQZ-PP, with core potentials. The valence is correlated, with any shells just under it, and the rest is frozen. It isn't extrapolated to a complete basis.", "thermal_terms": "An ideal gas at 1 bar, of rigid rotors with PBE0-D3(BJ)'s unscaled harmonic vibrations. The entropy of modes under about 100 cm⁻¹ is damped by Grimme's formula. Only one conformer counts, so entropies and free energies of floppy molecules are rough. All the methods share these terms, and the spin–orbit shift.", "charges_and_bond_orders": "Intrinsic charges and spin populations come from the DFT code's own form of intrinsic atomic orbitals, and bond orders are Wiberg–Mayer indices in similar orbitals.", "spin_orbit_coupling": "Only degenerate radicals' first-order lowering is counted, from their PBE0 orbitals, or for a free atom from the DFT code's built-in PBE atom."}, "check_against_measurements": "On 25 measured binding enthalpies of neutral ligands (mostly CO on transition metals, and amines and ethers on group 13), ωB97M-V is off by a mean of 13 kJ/mol (12%), and misses the marks that were set beforehand. Its changes between like molecules are 52% off, and 23 of the 27 clear ones have the right sign. The other methods' mean errors are PBE0-D3(BJ) 14% (a miss), r²SCAN-D4 17% (a miss), ωB97M(2) 27% (a miss), CCSD(T) 9.9% on 18. CCSD(T)'s leaves out 2 cases with a free Cu atom or opposed spins, withheld by a rule made after this check showed that such values can be far off.", "check_of_the_search": "Of 139 random reactions that were searched again, with 2.5 times the effort and other random starts, 0 of 263 species and 2 of 32 saddles came out over 4 kJ/mol lower. The largest fall in a barrier was 41 kJ/mol (13%). The reaction enthalpies moved by a mean of 0.1 kJ/mol (0.04%). That leaves out 1 whose repeat hadn't ended.", "products_less_reactants": {"enthalpy_at_298_K_kJ_per_mol": {"ωB97M-V": 137.5, "PBE0-D3(BJ)": 154.7, "r²SCAN-D4": 161.5, "ωB97M(2)": 172.0, "CCSD(T)": 150.9}, "agreement": "The 5 values agree on its sign. They span 34 kJ/mol, or 25% of ωB97M-V's.", "its_parts_kJ_per_mol": {"ωB97M-V electronic energy": 145.3, "spin–orbit shift": 0.0, "PBE0-D3(BJ) zero-point energy": -10.7, "heating to 298 K": 2.8}, "PBE0-D3(BJ)_entropy_at_298_K_J_per_mol_K": 161, "ωB97M-V_Gibbs_energy_at_1_bar_kJ_per_mol": {"298 K": 89, "500 K": 56, "700 K": 23}, "D3(BJ)_dispersion's_part_of_PBE0's_value_kJ_per_mol": 6.6}, "the_broken_bond_in_PBE0-D3(BJ)": {"ligand": "CO", "distances_Å": {"Mn–C": 1.847}, "bond_order": 0.72, "relaxed_force_constant_N_per_m": 244, "ligand's_intrinsic_charge_e": 0.01, "ligand's_Bader_charge_e": -0.09, "electronic_energy_to_part_the_unrelaxed_fragments_kJ_per_mol": 189, "their_relaxation_afterwards_kJ_per_mol": {"the rest": -27, "the ligand": 0}}, "repeat_with_ωB97M-V's_structures": {"reaction": {"enthalpy_at_298_K_kJ_per_mol": {"ωB97M-V": 137.1, "PBE0-D3(BJ)": 155.1, "r²SCAN-D4": 161.9, "ωB97M(2)": 173.8}, "change_from_the_first_kJ_per_mol": {"ωB97M-V electronic energy": -0.3, "zero-point energy": -0.4}}}, "ceilings_on_the_rate": {"method": "A rough ceiling, as no path was searched: the equilibrium constant, times the rate at which the two products would rejoin if every collision of hard spheres 5 Å across did so, and at most kT/h. A barrier to rejoining, a change of spin or the need to line up makes the real rate lower, perhaps by powers of ten. It's the forward rate alone, in the high-pressure limit, so a small molecule at a reactor's pressure can be far slower, and a surface far faster. The rates aren't checked against measurements, and an error of 10 kJ/mol changes one 8-fold at 300 °C. The methods share their entropies, whose error can be tenfold too, and isn't in the spread.", "200 °C": {"log10_of_the_rate_per_s": {"ωB97M-V": 3.2, "PBE0-D3(BJ)": 1.3, "r²SCAN-D4": 0.6, "ωB97M(2)": -0.6, "CCSD(T)": 1.7}, "spread_across_methods_in_powers_of_ten": 3.8, "in_ωB97M-V": {"set_by": "the products' parting", "ΔH_kJ_per_mol": 137, "log10_of_the_prefactor_of_exp(−ΔH/RT)_per_s": 18.3}}, "300 °C": {"log10_of_the_rate_per_s": {"ωB97M-V": 5.9, "PBE0-D3(BJ)": 4.3, "r²SCAN-D4": 3.7, "ωB97M(2)": 2.7, "CCSD(T)": 4.6}, "spread_across_methods_in_powers_of_ten": 3.1, "in_ωB97M-V": {"set_by": "the products' parting", "ΔH_kJ_per_mol": 136, "log10_of_the_prefactor_of_exp(−ΔH/RT)_per_s": 18.2}}, "400 °C": {"log10_of_the_rate_per_s": {"ωB97M-V": 7.7, "PBE0-D3(BJ)": 6.4, "r²SCAN-D4": 5.8, "ωB97M(2)": 5.0, "CCSD(T)": 6.7}, "spread_across_methods_in_powers_of_ten": 2.7, "in_ωB97M-V": {"set_by": "the products' parting", "ΔH_kJ_per_mol": 135, "log10_of_the_prefactor_of_exp(−ΔH/RT)_per_s": 18.2}}}, "species": [{"species": "Mn(CF3)(CO)5", "name": "pentacarbonyl(trifluoromethyl)manganese", "formula": "C6F3MnO5", "spin": "singlet", "spins_tried": ["singlet", "triplet", "quintet"], "starts_relaxed": {"by the learned potential": 26, "by DFT, until clearly higher": 4}, "in_PBE0-D3(BJ)": {"bonds_to_the_centre": [{"ligand": "CF3", "count": 1, "distances_Å": {"Mn–C": 2.085}, "bond_order": 0.5, "relaxed_force_constant_N_per_m": 161, "ligand's_intrinsic_charge_e": -0.41}, {"ligand": "CO", "count": 4, "distances_Å": {"Mn–C": 1.846}, "bond_order": 0.73, "relaxed_force_constant_N_per_m": 244, "ligand's_intrinsic_charge_e": 0.01}, {"ligand": "CO", "count": 1, "distances_Å": {"Mn–C": 1.826}, "bond_order": 0.8, "relaxed_force_constant_N_per_m": 274, "ligand's_intrinsic_charge_e": -0.06}], "angles_degrees": {"C–Mn–C": [85, 86, 88, 89, 90, 91, 93, 174, 178]}, "centre's_charge_e": {"intrinsic": 0.44, "Bader": 1.01}, "dipole_moment_D": 3.13, "highest_filled_level_eV": -8.33, "orbital_gap_eV": 6.67, "zero_point_energy_kJ_per_mol": 152.1, "entropy_at_298_K_J_per_mol_K": 513, "strongest_harmonic_infrared_bands_[cm⁻¹,km/mol]": [[702, 378], [1069, 263], [1085, 625], [2127, 756], [2150, 2830]], "atoms_Å": "Mn 0.000 0.000 0.000; F -0.771 2.760 -0.465; C -1.363 1.569 -0.179; F -2.087 1.808 0.944; F -2.285 1.401 -1.159; C -1.105 -1.026 -1.064; O -1.783 -1.658 -1.713; C 0.966 1.157 1.067; O 1.550 1.869 1.723; C 1.239 -1.332 0.152; O 2.015 -2.157 0.248; C 0.794 0.699 -1.514; O 1.272 1.126 -2.445; C -0.937 -0.579 1.482; O -1.513 -0.938 2.386"}}, {"species": "Mn(CF3)(CO)4", "name": "tetracarbonyl(trifluoromethyl)manganese", "formula": "C5F3MnO4", "spin": "singlet", "spins_tried": ["singlet", "triplet", "quintet"], "starts_relaxed": {"by the learned potential": 40, "by DFT, until clearly higher": 6}, "in_PBE0-D3(BJ)": {"bonds_to_the_centre": [{"ligand": "CF3", "count": 1, "distances_Å": {"Mn–C": 1.964}, "bond_order": 0.54, "relaxed_force_constant_N_per_m": 237, "ligand's_intrinsic_charge_e": -0.41}, {"ligand": "CO", "count": 2, "distances_Å": {"Mn–C": 1.852}, "bond_order": 0.74, "relaxed_force_constant_N_per_m": 224, "ligand's_intrinsic_charge_e": 0.0}, {"ligand": "CO", "count": 1, "distances_Å": {"Mn–C": 1.779}, "bond_order": 1.01, "relaxed_force_constant_N_per_m": 314, "ligand's_intrinsic_charge_e": -0.05}, {"ligand": "CO", "count": 1, "distances_Å": {"Mn–C": 1.834}, "bond_order": 0.81, "relaxed_force_constant_N_per_m": 260, "ligand's_intrinsic_charge_e": -0.07}], "angles_degrees": {"C–Mn–C": [88, 89, 92, 96, 107, 158, 176]}, "centre's_charge_e": {"intrinsic": 0.53, "Bader": 1.05}, "dipole_moment_D": 1.71, "highest_filled_level_eV": -7.94, "orbital_gap_eV": 4.96, "zero_point_energy_kJ_per_mol": 128.0, "entropy_at_298_K_J_per_mol_K": 476, "strongest_harmonic_infrared_bands_[cm⁻¹,km/mol]": [[1156, 214], [1194, 509], [2099, 974], [2130, 520], [2139, 1529]], "atoms_Å": "Mn 0.000 0.000 0.000; F -0.279 -0.445 2.172; C -0.412 -1.496 1.204; F -1.626 -2.013 1.400; F 0.451 -2.441 1.579; C -1.816 0.313 -0.187; O -2.919 0.491 -0.366; C 0.007 -0.664 -1.650; O 0.003 -1.129 -2.690; C 0.396 1.720 -0.499; O 0.642 2.787 -0.803; C 1.797 -0.431 0.128; O 2.895 -0.706 0.141"}}, {"species": "CO", "name": "carbon monoxide", "formula": "CO", "smiles": "[C-]#[O+]", "spin": "singlet"}], "run_times": ["search over shapes, conformers and spins, with the learned potential OrbMol-v2, 3 runs (2 to 15 atoms): 11 to 155 s each on 4 vCPUs (AMD EPYC, Intel Xeon).", "PBE0-D3(BJ) relaxations and vibrations, in the DFT code, 2 runs (13 to 15 atoms): 1,493 to 2,469 s each on 8 vCPUs (AMD EPYC).", "single points in four functionals, with PBE0's charges and bond orders, in the DFT code, 4 runs (13 to 15 atoms): 252 to 480 s each on 8 vCPUs (AMD EPYC, Intel Xeon).", "PBE0-D3(BJ) relaxations and vibrations, in the DFT code (2 atoms): 6 s on 4 vCPUs (AMD EPYC).", "single points in four functionals, with PBE0's charges and bond orders, in the DFT code, 2 runs (2 atoms): 9 to 10 s each on 4 vCPUs (AMD EPYC).", "CCSD(T) in a triple-zeta basis, and MP2 in a quadruple-zeta one, in the DFT code (15 atoms): 39 s on one H200.", "CCSD(T) in a triple-zeta basis, and MP2 in a quadruple-zeta one, in the DFT code (13 atoms): 1,815 s on 16 vCPUs (AMD EPYC).", "CCSD(T) in a triple-zeta basis, and MP2 in a quadruple-zeta one, in the DFT code (2 atoms): 3 s on 4 vCPUs (AMD EPYC).", "PBE0-D3(BJ) single points of the two unrelaxed fragments, in the DFT code (13 atoms): 79 s on 8 vCPUs (AMD EPYC).", "ωB97M-V relaxation and vibrations, in the DFT code, 2 runs (13 to 15 atoms): 475 to 670 s each on 16 vCPUs (AMD EPYC, Intel Xeon).", "ωB97M-V relaxation and vibrations, in the DFT code (2 atoms): 14 s on 4 vCPUs (AMD EPYC)."]}